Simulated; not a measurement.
{"formula": "PdSiTe4", "space_group": "C2/m", "property": "electric field gradients and quadrupole couplings", "method": {"name": "r²SCAN+rVV10", "program": "our DFT code", "known_error": "In our tests on 74 crystals, 83 quadrupole couplings of various elements lay typically 10% from the measured ones, and within 25% four times in five, though small ones can be far off."}, "notes": ["The gradients are for atoms at rest. Vzz is the tensor's principal value of largest size. A coupling is the size of eQVzz/h, for the isotope's tabulated quadrupole moment Q (Stone, IAEA, INDC(NDS)-0833, 2021). A site's number counts its element's sites in the structure's order.", "Spin–orbit coupling is left out, which can move the gradients at and beside Te. In our tests it moved some heavy elements' by next to nothing, and Bi's in Bi₂Se₃ by over half.", "The gradient at Pd is what is left of large parts that cancel. In our repeats of gradients over 0.3 × 10²¹ V/m² that passed our other checks, our DFT code's and VASP's sizes differed by over a quarter at 3 of 36 sites of Pd and 12 of 55 of Pt."], "caution": "Some of these results are doubtful; see the notes after them.", "values": {"sites": {"Pd": {"Vzz_1e21_V_per_m2": -1.75, "asymmetry": 0.47, "Vzz_axis": "along b", "isotope": "105Pd", "quadrupole_coupling_size_MHz": 28.0, "highest_NQR_line_MHz": 8.06}, "Si": {"Vzz_1e21_V_per_m2": -1.42, "asymmetry": 0.14}, "Te1": {"Vzz_1e21_V_per_m2": 10.2, "asymmetry": 0.85}, "Te2": {"Vzz_1e21_V_per_m2": 10.8, "asymmetry": 0.52}}}, "structure": {"cell": {"a": 12.182, "b": 3.923, "c": 6.682, "beta": 100.34}, "sites": [["Pd", "2a", 0, 0, 0], ["Si", "2d", 0, 0.5, 0.5], ["Te", "4i", 0.1279, 0, 0.3733], ["Te", "4i", 0.378, 0, 0.1274]], "relaxed_in": "r²SCAN+rVV10", "starting_structure": "a calculated one from the Alexandria database"}, "ground_state": {"method": "r²SCAN+rVV10", "program": "our DFT code", "energy_above_hull_meV_per_atom": 34, "magnetic_order": "none"}, "notes_on_the_results": {"notes": ["By Löwdin's projections, Pd's d orbitals hold 9.14 electrons, and dxy + dx²−y² − (dxz + dyz)/2 − dz² is 0.00, with z along the axis of Vzz. These counts move charge from anions to cations, so they compare only between sites with like neighbours, and to about 0.03 electron. A positive imbalance makes Vzz more positive, but uneven p orbitals, which aren't counted, often outweigh it.", "At Si, Te1 and Te2, a coarser mesh of k-points may change the gradient by up to a quarter, or by 0.04 × 10²¹ V/m² where it is small.", "Where the asymmetry is near 1, Vzz's sign and axis say little."]}, "run_times": {"this_property": ["Our DFT code, r²SCAN+rVV10 single point with electric field gradients, 2 runs (6 atoms): 14 s (1,280 k-points) and 26 s (2,940 k-points) on 16 vCPUs (AMD EPYC).", "Our DFT code, r²SCAN+rVV10 single point (6 atoms, 640 k-points): 13 s on 16 vCPUs (AMD EPYC).", "Together these used 14 vCPU-minutes."]}}